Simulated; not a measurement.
{"formula": "C4H6CoO6", "space_group": "P2_1/c", "property": "relaxed structure and formation energy", "method": {"name": "r²SCAN+U+rVV10 (U = 2.3 eV on Co)", "program": "dft", "known_error": "On molecular and organic crystals with hydrogen in our tests, none with a Hubbard U, it put 14 formation energies 0.1 eV per atom below their measured enthalpies, and made volumes 5% too small, on average. Its competing phases and elements may have used one too. Put on one zero, their energies agreed within 0.13 meV per atom in nine of ten, but about one magnetic run in fifty ended in another state."}, "notes": ["The hull is built from a list of measured and predicted phases of these elements, in the same method. Most of those were relaxed by a learned potential and then loosely by DFT, which in a few left the potential's cell as it was.", "The energies of the metals with a U, and of O₂, F₂ and Cl₂, each have a shift that is fitted to measured formation enthalpies.", "The formation energy leaves out zero-point energy, which matters with so much hydrogen.", "An organic compound can lie far above the hull and still keep, since its bonds change only over high barriers.", "The groups are judged by their atoms' distances, and leave out bonds to metals.", "A label such as H1 counts that element's sites, in the structure's order.", "The formation energy is relative to Co's fitted energy, H₂ molecules, graphite and O₂'s fitted energy.", "In our tests on oxides, the gap in r²SCAN with a U missed measured ones by 0.5 eV on average, and was about as often too wide as too narrow.", "r²SCAN+U+rVV10 can choose the wrong magnetic order, or give one to a crystal that really has none."], "caution": "Some of these results are doubtful; see the notes after them.", "structure": {"cell": {"a": 5.045, "b": 6.822, "c": 9.13, "beta": 109.6}, "sites": [["Co", "2a", 0, 0, 0], ["H", "4e", 0.2199, -0.0061, 0.4122], ["H", "4e", 0.3447, 0.1882, 0.3231], ["H", "4e", 0.473, 0.2032, 0.0675], ["C", "4e", 0.0966, 0.6957, 0.2144], ["C", "4e", 0.203, 0.1512, 0.3871], ["O", "4e", 0.1959, 0.6125, 0.3453], ["O", "4e", 0.2386, 0.6855, 0.6655], ["O", "4e", 0.2709, 0.2401, 0.0282]], "relaxed_in": "r²SCAN+U+rVV10 (U = 2.3 eV on Co)", "before_relaxation": {"source": "a measured one from the Crystallography Open Database", "space_group": "P2_1/c", "cell": {"a": 5.18, "b": 7.86, "c": 8.854, "beta": 109.26}, "sites": [["Co", "2a", 0, 0, 0], ["H", "4e", 0.2534, 0.0784, 0.4013], ["H", "4e", 0.3537, 0.2435, 0.2985], ["H", "4e", 0.4949, 0.1754, 0.0573], ["C", "4e", 0.0697, 0.7393, 0.2328], ["C", "4e", 0.2255, 0.2119, 0.3694], ["O", "4e", 0.168, 0.6491, 0.3567], ["O", "4e", 0.2067, 0.65, 0.6912], ["O", "4e", 0.2931, 0.1859, 0.0074]]}}, "values": {"formation_energy_eV_per_atom": -0.865, "energy_above_hull_meV_per_atom": 152, "band_gap_eV": 3.62, "gap_is_direct": false, "least_direct_gap_eV": 3.64, "density_g_per_cm3": 2.35, "volume_Å3_per_atom": 8.71, "magnetic_order": "antiferromagnetic", "kind_of_order_is_decided_in_this_method": true, "net_moment_μB_per_formula_unit": 0.0, "covalent_groups_of_non_metals_per_formula_unit": {"C2H3O3": 2}, "dimensions_of_bonding": 2, "is_polar": false, "nearest_neighbours_Å": {"H–O": 0.99, "H–C": 1.09, "C–O": 1.26, "Co–O": 2.03}, "neighbours": {"Co": "6 O (2 at 2.03, 2 at 2.09 and 2 at 2.12 Å) [CoO₆ octahedron, angles 79 to 101°]", "H1 and H2": "1 C at 1.09 to 1.10 Å", "H3": "1 O at 0.99 Å, facing 1 O at 1.71 Å (O–H···O 170°)", "C1": "2 O at 1.26 and 1.27 Å (122° apart) and 1 C at 1.51 Å", "C2": "2 H at 1.09 and 1.10 Å (109° apart), 1 O at 1.43 Å and 1 C at 1.51 Å (O–C–C 110°)", "O1 and O2": "1 C at 1.26 to 1.27 Å and 1 Co at 2.03 to 2.12 Å (C–O–Co 114 to 132°)", "O3": "1 H at 0.99 Å, 1 C at 1.43 Å and 1 Co at 2.09 Å (C–O–Co 110°)"}, "lowest_mixture_of_other_formulas": [{"formula": "H2O", "space_group": "R-3", "share_of_atoms": 0.529, "formation_energy_eV_per_atom": -1.085, "structure_is_from": "the Materials Project"}, {"formula": "CoCO3", "space_group": "R-3c", "share_of_atoms": 0.294, "formation_energy_eV_per_atom": -1.506, "structure_is_from": "the Materials Project"}, {"formula": "C", "share_of_atoms": 0.176}], "energy_above_that_mixture_meV_per_atom": 152}, "measured": ["The calculation began from the structure of COD 7048268 (Nakane et al., Dalton transactions, 2018, doi:10.1039/c8dt04358b).", "Measured: volume 9.86 Å³/atom (20 K, diffraction).", "Measured: volume 9.70 Å³/atom (5 K, diffraction).", "Measured: volume 10.03 Å³/atom (293 K, diffraction)."], "notes_on_the_results": {"notes": ["DFT reaches this structure both by itself and after a learned potential has taken the relaxation's first steps. No distortion of lower symmetry was looked for, except any that an order of spins or orbitals brings, so the crystal may be unstable against one.", "The crystal's relaxation moved far from the starting structure.", "Its volume ends 13% smaller and its cell's b ends 13% shorter than in the measured structure from which it began. The calculation leaves out thermal and zero-point expansion.", "The strongest bonds, judged by their lengths, form layers, and the shortest contact between those is H–O at 1.71 Å. Between atoms other than H it is O–O at 2.69 Å.", "Occupations of the d shells' natural orbitals, out of 1 for each spin, with U = 2.3 eV on Co: Co, majority 1.00 × 3, 0.99 × 2 and minority 0.99 × 2, 0.12, 0.10, 0.03.", "The electrons with a U may settle in several states, and this is the lowest that a search found in this cell.", "The band gap is indirect, from the zone-boundary point k = (0.5, 0, 0) to the zone-boundary point k = (0.5, 0.5, 0). The least direct gap lies at the zone-boundary point k = (0.5, 0, 0). Here k is in the reciprocal axes of the conventional cell."]}, "run_times": {"relaxation_and_ground_state": ["The learned potential PET-OMat, first guess at the structure, which DFT may not use (34 atoms): 12 s on 4 vCPUs (Intel Xeon).", "r²SCAN+U+rVV10 single point, 5 runs (34 atoms, spin-polarised): from 18 s to 42 s (both of those: 24 k-points) on 4 vCPUs, summing to 2.0 min.", "r²SCAN+U+rVV10 single point, 20 runs (light settings): from 8 s (34 atoms, 36 k-points) to 40 s (68 atoms, 56 k-points, spin-polarised) on 16 vCPUs (AMD EPYC), summing to 5.7 min.", "r²SCAN+U+rVV10 single point (34 atoms, 24 k-points, spin-polarised, light settings): 3 s on one H100 GPU.", "r²SCAN+U+rVV10 search for the lowest filling of the orbitals, 3 runs (34 atoms, 12 k-points, spin-polarised, light settings): 62 s to 6.2 min each on 4 vCPUs (Intel Xeon 6975P-C), summing to 11 min.", "r²SCAN+U+rVV10 relaxation (34 atoms, 24 k-points, spin-polarised, 18 steps): 2.0 min on 4 vCPUs (AMD EPYC).", "r²SCAN+U+rVV10 relaxation, 4 runs (spin-polarised): from 4 s (34 atoms, 36 k-points, 2 steps) to 12 s (68 atoms, 18 k-points, 18 steps) on one H100 GPU, summing to 23 s.", "r²SCAN+U+rVV10 relaxation, 3 runs (34 atoms, spin-polarised): from 23 s (140 k-points, 2 steps) to 71 s (140 k-points, 4 steps) on 16 vCPUs, summing to 2.4 min.", "r²SCAN+U+rVV10 single point with band energies, 2 runs (34 atoms, 140 k-points, spin-polarised): 4 s (bands at 90 k-points) and 4 s (bands at 133 k-points) on one H100 GPU.", "Together these used 3.2 vCPU-hours and 34 s of an H100."]}}